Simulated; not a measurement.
{"step": "SiH2Cl* → SiH2* + Cl*", "face": "Ir(111)", "about": "Part of a network of reactions for the thermal atomic layer deposition of Ir on itself. The slab was cut from the crystal at rev-vdW-DF2's lattice (a = 3.859 Å), and is 11.1 Å thick, with its lowest 67% of atoms held. In rev-vdW-DF2's tests of this slab with Cl, CO and an adatom, a finer k-mesh than the energies' moved an energy of adsorption by up to 0.02 eV (1.0%), a wider cell (where the site was the same) by 0.05 eV (2.3%), and more held layers by 0.06 eV (2.9%), where the percentages are of those energies' mean size.", "method": "Plane-wave PAW DFT in our DFT code. rev-vdW-DF2 made the structures and vibrations, from starts that learned potentials proposed, and r²SCAN+rVV10, optB88-vdW and RPBE are single points on those structures. optB88-vdW is close kin to rev-vdW-DF2, so their agreement shows little, and RPBE has no dispersion, so it binds large fragments too weakly. A star marks what is adsorbed. Each fragment is alone in its cell on a clean face, where a film that grows is crowded and rough. Energies are electronic, with no zero-point energy unless they say so. The slab is Ir96, with its lowest 64 atoms held, in a cell of 1.03 nm² by 27.5 Å, with a dipole correction. Its k-mesh is 2×2 shifted for structures and 3×3 shifted for energies, which are extrapolated from a Gaussian smearing of 0.2 eV. Each energy had a search for lower electronic states. rev-vdW-DF2's also tested for a magnet, and the other methods have spin only where it found one. Wavenumbers are with the slab held still, so by the reduced mass the stretch of a bond to one of its atoms is too low, by up to about half where that atom is much the lighter. Reactants and products are each at their lowest found, and apart, from runs that aren't among those timed here. Atoms count as bonded within 1.22 times the sum of their covalent radii plus 0.1 Å, and hollows of different stacking aren't told apart.", "search": "The learned potential PET-MAD began 18 scans and 40 guesses with the bonds half made, and refined the lowest, which it also tried at 24 other places. Another learned potential climbed from 32 copies of the lowest tops. DFT tried 2 of the lowest paths, and a lower one may exist. Moves between sites and conformers are taken to be faster than the step. One calculator jumped between all these structures, which is the likely cause of any warning on its trajectory's energy.", "known_errors": ["Against 15 barriers of small molecules on Ru, Rh, Ir and NiAl, derived from measurements (three are those of functionals that match molecular beams, one of them RPBE), the mean absolute error was 0.41 eV (46% of the mean size) in rev-vdW-DF2, 0.50 (55%) in r²SCAN+rVV10, 0.35 (39%) in optB88-vdW and 0.16 (18%) in RPBE. On average rev-vdW-DF2 put the 7 from the gas 0.56 eV (77%) too low, the 5 splittings on the surface 0.29 eV (31%) too low and the 3 recombinations 0.28 eV (22%) too high. In rev-vdW-DF2, 29 differences between them of over 0.2 eV (0.87 on average) were 58% off, and 86% had the right sign. So rev-vdW-DF2 missed our pass mark (0.2 eV and 25%, with differences under 50% off and 85% right in sign). RPBE met it. Trends between faces are barely tested. No measured case had a halogen, a precursor or a large ligand, or was on Mo or a silicide.", "A random 162 steps were searched again on PET-MAD alone, about three times as hard and from another seed. In rev-vdW-DF2 its top was over 0.1 eV lower (about 14% of a typical barrier) in 24, and that much higher in 11. Only 10 of the lower ones were converged saddles that lead to the products, and those were at most 0.5 eV lower.", "As a test of the program alone, VASP made r²SCAN+rVV10 single points on the same structures for 1099 steps of smaller fragments without spin. Its barriers differed from our DFT code's by a mean 0.004 eV (0.6% of their mean size), and by at most 0.03."], "outcome": "The top is a saddle that was converged on DFT's forces, with a negative curvature along its mode. DFT relaxations from its two sides gave the structures before and after it. Those could stop at 0.05 eV/Å, so either may be a shelf and no true minimum.", "top_above_the_reactants_eV": {"rev-vdW-DF2": 0.35, "r²SCAN+rVV10": 0.35, "optB88-vdW": 0.4, "RPBE": 0.4, "range": "0.05 eV, 13% of their mean size (0.05 eV without RPBE)"}, "reaction_energy_eV": {"rev-vdW-DF2": -0.25, "r²SCAN+rVV10": -0.36, "optB88-vdW": -0.14, "RPBE": -0.1, "range": "0.26 eV, 122% of their mean size (0.22 eV without RPBE)", "signs": "agree"}, "rates": {"about": "By transition-state theory, at kT/h over the highest in free energy of the top and the two sides, with no tunnelling, diffusion or count of equivalent paths. Where two fragments meet, a constant is per site, and is to be multiplied by both coverages. The adsorbate's atoms vibrate harmonically on a rigid slab, with imaginary modes and those under 50 cm⁻¹ raised to that, which understates the entropy of what is loosely bound.", "°C": [200, 300, 400], "forward": {"rev-vdW-DF2_zero_point_change_to_the_top_eV": -0.02, "rev-vdW-DF2_prefactor_over_the_top_at_300_°C_per_s": "4.4e+12", "log10_rate_constant_per_s": {"rev-vdW-DF2": [9.1, 9.8, 10.2], "r²SCAN+rVV10": [9.2, 9.8, 10.2], "optB88-vdW": [8.6, 9.3, 9.8], "RPBE": [8.6, 9.4, 9.9], "range": [0.6, 0.5, 0.4], "range_without_RPBE": [0.6, 0.5, 0.4]}}, "backward": {"rev-vdW-DF2_zero_point_change_to_the_top_eV": 0.01, "rev-vdW-DF2_prefactor_over_the_top_at_300_°C_per_s": "4.5e+12", "log10_rate_constant_per_s": {"rev-vdW-DF2": [6.1, 7.3, 8.1], "r²SCAN+rVV10": [5.0, 6.4, 7.3], "optB88-vdW": [6.7, 7.8, 8.5], "RPBE": [7.3, 8.2, 8.9], "range": [2.3, 1.8, 1.6], "range_without_RPBE": [1.7, 1.4, 1.2]}}}, "in_rev-vdW-DF2": {"apart": {"SiH2Cl*": "Si to 1 Ir; Cl to 1 Ir", "Cl*": "Cl to 3 Ir", "SiH2*": "Si to 2 Ir"}, "along_the_path": {"before": {"eV_against_the_top_on_the_structures_mesh": -0.32, "parting_Si1–Cl4_Å": 2.22, "bonded": "Si to 1 Ir; Cl to 1 Ir"}, "top": {"eV_against_the_top_on_the_structures_mesh": 0.0, "parting_Si1–Cl4_Å": 2.5, "bonded": "Si to 2 Ir; Cl to 1 Ir"}, "after": {"eV_against_the_top_on_the_structures_mesh": -1.16, "parting_Si1–Cl4_Å": 3.46, "bonded": "Si to 3 Ir; H to 1 Ir; Cl to 3 Ir"}}, "at_the_top": {"bonds_to_the_slab_Å": {"Si1–Ir(s)": [2.35, 2.5], "Cl4–Ir(s)": [2.42]}, "own_bonds_Å": {"Si1–H2": 1.5, "Si1–H3": 1.49, "Si1–Cl4": 2.5}, "bader_charge_e": 0.47, "bader_charges_e": {"Si1": 2.14, "H2": -0.62, "H3": -0.62, "Cl4": -0.43}, "work_function_eV": {"clean": 5.75, "with_it": 5.54}, "d_band_centre_of_the_bonded_atoms_when_clean_eV": -2.13, "largest_move_of_a_slab_atom_Å": 0.18, "wavenumbers_cm-1": "79i 34 60 190 257 330 431 596 687 888 2113 2129", "structure_Å": "Si1 0.00 0.00 2.08; H2 -1.13 -0.58 2.87; H3 0.94 0.71 3.00; Cl4 1.32 -2.09 2.45; Ir(s) 0.92 -1.35 0.18; Ir(s) -0.50 1.09 0.06"}}, "notes": ["Past the top further bonds part, to give SiH* + Cl* + H*, so the path doesn't end at the equation's products, and any backward rate follows only from detailed balance."], "run_times": ["a search for a fragment's poses with the learned potential PET-MAD (100 atoms): 189 s on 16 vCPUs (AMD EPYC).", "a search for a step's saddles with the learned potential PET-MAD (100 atoms): 1,471 s on 16 vCPUs (AMD EPYC).", "rev-vdW-DF2 search for a saddle and its ends in our DFT code, with the learned potential PET-MAD choosing the steps (100 atoms): 4,104 s on 16 vCPUs (AMD EPYC).", "rev-vdW-DF2 relaxation of a slab in our DFT code (96 atoms): 58 s on 16 vCPUs (AMD EPYC).", "rev-vdW-DF2 single point on a slab in our DFT code, with a search for lower electronic states, 3 runs (96 to 100 atoms): 30 to 523 s each on 16 vCPUs (AMD EPYC).", "r²SCAN+rVV10 single point on a slab in our DFT code, with a search for lower electronic states, 2 runs (96 to 100 atoms): 206 to 247 s each on 16 vCPUs (AMD EPYC).", "optB88-vdW single point on a slab in our DFT code, with a search for lower electronic states, 2 runs (96 to 100 atoms): 52 to 100 s each on 16 vCPUs (AMD EPYC).", "RPBE single point on a slab in our DFT code, with a search for lower electronic states, 2 runs (96 to 100 atoms): 39 to 66 s each on 16 vCPUs (AMD EPYC).", "searches for saddles and their ends with a learned potential, and not DFT (100 atoms): 13 s on one shared H100.", "rev-vdW-DF2 force constants of an adsorbate by finite differences in our DFT code (100 atoms): 504 s on 16 vCPUs (AMD EPYC)."]}